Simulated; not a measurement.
{"formula": "NbO2F", "space_group": "Ima2", "property": "Seebeck coefficient against doping and temperature", "of": {"carriers": "electrons"}, "method": {"name": "Boltzmann equation at a constant relaxation time, on r²SCAN's bands with spin–orbit coupling", "program": "The DFT code and BoltzTraP2 26.3.1", "known_error": "In our only tests with gaps over 1 eV in r²SCAN, on three oxides and TiCoSb, whose gaps reach 2.2 eV, it fell short of all 14 measured coefficients, typically by a third."}, "notes": ["BoltzTraP2 interpolated the bands from 437 k-points that symmetry leaves distinct, and misses further points near the edges by about 1 meV.", "Each mass is that of one parabolic band with as many electrons and the same conductivity or Seebeck coefficient.", "While one sign of carrier conducts, the coefficient depends on how the relaxation time changes with energy, and not on its length. The second set of values has scattering in proportion to the density of states, which in doped crystals missed measurements by more, nearly always falling short, and sometimes had the wrong sign.", "The highest power factor is sought among the dopings of 10¹⁷ to 10²¹ per cm³ that give the coefficient the carriers' own sign, and leave the Fermi level within 0.5 eV of the gap.", "Doping only moves the Fermi level in the static crystal's bands, which is crude at 10²¹ per cm³. Phonon drag and polarons are left out, and whether the crystal can be so doped or so heated isn't calculated.", "The remaining notes are on the crystal's structure and ground state.", "The gap in r²SCAN is typically 20 to 30% too narrow, by our tests."], "caution": "Some of these results are doubtful; see the notes after them.", "structure": {"cell": {"a": 5.625, "b": 5.569, "c": 7.643}, "sites": [["Nb", "4b", 0.25, 0.218, 0], ["O", "4a", 0, 0, 0.0402], ["O", "4b", 0.25, 0.1971, 0.7618], ["F", "4a", 0, 0, 0.4856]], "relaxed_in": "r²SCAN", "starting_structure": "a calculated one from the Alexandria database"}, "values": {"net_doping_per_cm3": [1e+18, 1e+19, 1e+20, 1e+21], "seebeck_coefficient_microvolt_per_K": {"300 K": [-601, -403, -206, -42], "600 K": [-663, -464, -266, -81], "900 K": [-701, -502, -304, -117]}, "seebeck_coefficient_with_scattering_by_density_of_states_microvolt_per_K": {"300 K": [-580, -383, -194, -36], "600 K": [-650, -452, -255, -67], "900 K": [-683, -485, -286, -90]}, "seebeck_coefficient_by_axis_microvolt_per_K": {"a": {"300 K": [-603, -404, -207, -42], "600 K": [-663, -465, -267, -81], "900 K": [-699, -501, -303, -113]}, "b": {"300 K": [-600, -401, -205, -41], "600 K": [-661, -463, -265, -79], "900 K": [-697, -499, -301, -110]}, "c": {"300 K": [-565, -369, -189, -88], "600 K": [-746, -553, -370, -278], "900 K": [-969, -774, -579, -387]}}, "conductivity_over_relaxation_time_1e18_per_ohm_m_s": {"300 K": [0.035, 0.35, 3.5, 33], "600 K": [0.034, 0.34, 3.4, 32], "900 K": [0.033, 0.33, 3.3, 31]}, "conductivity_over_relaxation_time_by_axis_1e18_per_ohm_m_s": {"a": {"300 K": [0.066, 0.66, 6.6, 62], "600 K": [0.064, 0.64, 6.4, 60], "900 K": [0.062, 0.62, 6.1, 57]}, "b": {"300 K": [0.04, 0.4, 3.9, 36], "600 K": [0.038, 0.38, 3.8, 35], "900 K": [0.036, 0.36, 3.6, 33]}, "c": {"300 K": [0.00034, 0.0033, 0.029, 0.37], "600 K": [0.00034, 0.0035, 0.035, 0.65], "900 K": [0.0008, 0.008, 0.085, 1.8]}}, "fermi_level_above_the_conduction_band_bottom_eV": {"300 K": [-0.12, -0.06, 0.01, 0.18], "600 K": [-0.28, -0.17, -0.04, 0.17], "900 K": [-0.47, -0.29, -0.1, 0.16]}, "conductivity_mass_in_electron_masses": {"300 K": [0.8, 0.8, 0.8, 0.86], "600 K": [0.82, 0.82, 0.83, 0.89], "900 K": [0.86, 0.86, 0.86, 0.92]}, "seebeck_mass_in_electron_masses": {"300 K": [2.3, 2.3, 2.2, 1.4], "600 K": [1.9, 1.9, 1.8, 1.4], "900 K": [1.7, 1.7, 1.6, 1.5]}, "highest_power_factor_over_relaxation_time_1e10_W_per_m_K2_s": {"300 K": 16, "600 K": 30, "900 K": 46}, "doping_at_that_power_factor_per_cm3": {"300 K": 2e+20, "600 K": 3e+20, "900 K": 5e+20}, "seebeck_coefficient_at_that_power_factor_microvolt_per_K": {"300 K": -168, "600 K": -169, "900 K": -166}, "gap_of_these_bands_eV": 2.72}, "ground_state": {"method": "r²SCAN", "program": "dft", "energy_above_hull_meV_per_atom": 37, "magnetic_order": "none"}, "notes_on_the_results": {"notes": ["The bands have a gap of 2.72 eV, against a gap of 2.73 eV without spin–orbit coupling.", "Within 0.3 eV of their bottom, the conduction bands have minima at Γ (one valley).", "The values without an axis are for grains of all orientations side by side. It can conduct under 5% as well along c as it does at best, so the coefficient there is of little use.", "The remaining notes are on the crystal's structure and ground state.", "The crystal lies 37 meV per atom above another structure of this formula, one from our own calculations in space group P3_121."]}, "run_times": {"this_property": ["r²SCAN+SOC single point with band energies, 3 runs (8 atoms, 4×4×4 k-mesh): from 11 s (bands at 58 k-points) to 31 s (bands at 258 k-points) on 16 vCPUs (Intel Xeon), summing to 58 s.", "BoltzTraP2, band interpolation and Boltzmann transport (8 atoms, 18 bands, 437 irreducible k-points): 11 s on 4 vCPUs (AMD EPYC).", "BoltzTraP2, band interpolation and search for valleys (8 atoms, 18 bands, 437 irreducible k-points): 4 s on 4 vCPUs (AMD EPYC).", "Together these used 16 vCPU-minutes."]}}